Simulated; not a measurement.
{"formula": "CsNaHfO3", "space_group": "Cmcm", "property": "refractive index and optical absorption", "method": {"name": "r²SCAN by independent particles, moved to HSE06's gap, without excitons, local fields, phonons or spin–orbit coupling", "program": "dft", "known_error": "In our tests on 54 crystals with direct gaps over 1.2 eV, it missed the refractive index measured below the gap by 3% on average, while Abbe numbers were about a quarter too high, and absorption near the edge was often only half the measured."}, "notes": ["The remaining notes are on the crystal's structure and ground state.", "The gap in r²SCAN is typically 20 to 30% too narrow, by our tests."], "values": {"refractive_index_at_long_wavelengths": 1.8, "electronic_permittivity": 3.23, "refractive_index_at_589_nm": 1.82, "refractive_index_at_589_nm_by_polarisation": {"along a": 1.78, "along b": 1.86, "along c": 1.83}, "birefringence_at_long_wavelengths": 0.071, "birefringence_at_589_nm": 0.075, "abbe_number": 45, "onset_of_direct_absorption_at_1_per_μm_eV": 6.12, "onset_above_band_gap_eV": 0.7, "onset_of_direct_absorption_at_10_per_μm_eV": 6.63, "direct_absorption_at_589_nm_per_μm": 0, "efficiency_of_an_ideal_solar_cell_0.5_μm_thick_by_direct_absorption_percent": 0.0}, "structure": {"cell": {"a": 6.138, "b": 11.51, "c": 5.897}, "sites": [["Cs", "4c", 0, 0.2306, 0.25], ["Na", "4c", 0, 0.9252, 0.25], ["Hf", "4c", 0, 0.5529, 0.25], ["O", "4c", 0, 0.7179, 0.25], ["O", "8e", 0.2821, 0, 0]], "relaxed_in": "r²SCAN", "starting_structure": "a calculated one, made by putting other elements into a structure from the Materials Project or the Crystallography Open Database and relaxing it with the learned potential PET-OMat"}, "ground_state": {"method": "r²SCAN", "program": "dft", "energy_above_hull_meV_per_atom": 34, "magnetic_order": "none"}, "notes_on_the_results": {"notes": ["Every transition is moved up by 0.82 eV, which makes the least direct gap 5.55 eV, as in HSE06. The band gap in HSE06 is 5.41 eV, and without phonons nothing is absorbed between the two.", "The transition across r²SCAN's least direct gap, at Γ, is weak: its Kane energy 2|p|²/m is 0.04 eV, as a mean over polarisations (0.00 along a, 0.00 along b and 0.11 along c). That is summed over the 2 transitions within about 0.03 eV of the lowest. The first transition at that point whose mean Kane energy is 1 eV or more lies 0.77 eV higher.", "Direct absorption that is under 1 per μm, but can still matter in a thick piece, begins at the least direct gap of 5.55 eV.", "Some polarisation reaches 1 per μm at 5.95 eV, and at 6.57 eV all of them do, a spread of 0.62 eV. By axis, it is first reached at 5.95 eV along a, 6.57 eV along b and 6.05 eV along c.", "Up to 13 eV, the mean ε₂, smoothed by 0.1 eV, has a peak of 5.6 at 9.0 eV.", "The onsets share the error of HSE06's gap. In our tests on crystals other than halides to which it gave 4 to 6 eV, HSE06 missed 14 measured band gaps by 0.4 eV on average, nearly always too narrow, and 28 edges of absorption by as much, either way."]}, "run_times": {"this_property": ["HSE06 single point with band energies (12 atoms, 36 k-points, bands at 3 k-points): 17 s on 16 vCPUs (Intel Xeon).", "r²SCAN single point with independent-particle optics (12 atoms, 96 k-points, 48-point k-mesh for the optics, 115 bands, k·p interpolation between the k-points): 32 s on 4 vCPUs (AMD EPYC).", "r²SCAN single point with independent-particle optics (12 atoms, 96 k-points, 1 k-point for the optics, 36 empty bands): 12 s on 4 vCPUs (AMD EPYC).", "Together these used 7.5 vCPU-minutes."]}}